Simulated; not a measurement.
{"formula": "InSe", "space_group": "R3m", "property": "relaxed structure and ground state", "method": {"name": "vdW-DF-cx", "program": "VASP 6.6.1", "in_general": "The crystal is relaxed with density functional theory in VASP, a plane-wave PAW code, using vdW-DF-cx, a nonlocal van der Waals functional, with spin. DFT starts from a learned potential's guess (PET-MAD or PET-OMat) where that lies near the starting structure, and from the starting structure too where the guess goes far. A few collinear magnetic orders are tried wherever a moment survives, and the relaxation keeps the starting symmetry unless such an order lowers it. All this is at 0 K, for perfectly ordered crystals, without zero-point energy, spin–orbit coupling or a Hubbard U. VASP gives the energies, forces and stresses, and our own optimiser moves the atoms and the cell, with the stress corrected for the finite cutoff."}, "structure": {"cell": {"a": 4.018, "c": 25.003}, "sites": [["In", "3a", 0, 0, 0], ["In", "3a", 0, 0, 0.1113], ["Se", "3a", 0, 0, 0.2816], ["Se", "3a", 0, 0, 0.4965]], "relaxed_in": "vdW-DF-cx", "starting_structure": "a calculated one from the Materials Project", "before_relaxation": {"space_group": "R3m", "cell": {"a": 4.047, "c": 25.826}, "sites": [["In", "3a", 0, 0, 0], ["In", "3a", 0, 0, 0.1085], ["Se", "3a", 0, 0, 0.2845], ["Se", "3a", 0, 0, 0.4906]]}}, "values": {"volume_Å3_per_atom": 29.12, "density_g_per_cm3": 5.52, "formation_energy_eV_per_atom": -0.466, "band_gap_eV": 0.3, "least_direct_gap_eV": 0.3, "magnetic_order": "none"}, "notes_on_the_results": {"notes": ["Relaxed InSe: space group R3m, 4 atoms in the primitive cell, 29.12 Å³ per atom, 5.52 g/cm³", "Neighbours: In1 has 3 Se at 2.66 Å and 1 In at 2.78 Å [InSe₃, with angles of 98°]. In2 has 3 Se at 2.66 Å and 1 In at 2.78 Å [InSe₃, with angles of 98°]. Se1 has 3 In at 2.66 Å. Se2 has 3 In at 2.66 Å.", "The strongest bonds, judged by their lengths, form layers, and the shortest contact between those is Se–Se at 3.76 Å.", "Formation energy: −0.466 eV per atom, from tetragonal In (space group I4/mmm) and trigonal Se (space group P3_121).", "Magnetism: no moments survive from a start with parallel spins.", "Band gap (vdW-DF-cx): 0.30 eV, direct, at the zone-boundary point k = (0, 0, 1.5). Here k is in the reciprocal axes of the conventional cell."]}, "run_times": {"this_calculation": ["VASP, vdW-DF-cx single point (4 atoms, 49 k-points, spin-polarised, light settings): 18 s on 16 vCPUs (Intel Xeon).", "The learned potential PET-OMat, finite-difference Hessian to precondition DFT's relaxation, 2 runs (4 atoms): 9 to 14 s each on 4 vCPUs (Intel Xeon).", "VASP, vdW-DF-cx relaxation, 2 runs (4 atoms): 64 s (49 k-points, 5 steps) and 2.4 min (242 k-points, 3 steps) on 16 vCPUs (AMD EPYC).", "VASP, vdW-DF-cx single point with band energies (4 atoms, 242 k-points, bands at 212 k-points): 79 s on 16 vCPUs (Intel Xeon).", "Together these used 83 vCPU-minutes."]}}